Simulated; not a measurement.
{"formula": "Sc5InGa4", "space_group": "P4/mmm", "property": "orbital make-up of the electronic states", "method": {"name": "r²SCAN, with Löwdin's projections of the states", "program": "our DFT code", "known_error": "In our tests on 61 crystals, our DFT code and VASP agreed within 0.05 eV on a centre and 1 point on a share nine times in ten, but another choice of orbitals often changes a share by 10 to 60% of itself, and typically moves a centre by 0.1 eV, or by 0.3 for an early metal's d and 0.7 for a metal's p."}, "notes": ["Our DFT code projects the states on free atoms' orbitals, made orthogonal by Löwdin's method, and our own script averages over energy, so counts and shares are approximate.", "A shell's centre is the mean energy of the middle 80% of its filled states, over all its element's atoms, and its marks are the means around their 10% and 90% points. Its count includes its share of the bonds, so a formally empty shell has one too.", "Energies are from the Fermi level, and states are counted down to −17 eV. A shell may have gaps between its marks, so its centre is a mean and needn't be a level. Weight in a distant band can pull a mark far out, and the centre too.", "Densities of states are of both spins, and are converged to about 5%, except beside narrow peaks and in dips. Those at the Fermi level are averaged over about 0.1 eV, so beside a steep edge they take in its tail.", "The rest of the states lies in shells that aren't named, such as most elements' outer s, or in no orbital, as between the atoms. Most metals' empty p shells aren't projected on, so their neighbours' counts and shares take in part of that weight.", "The d shell of Sc is wide enough to take in part of the neighbours' states, so its weight in the filled states and at the Fermi level can be too high.", "These states are calculated without spin–orbit coupling, which would split In 5p."], "caution": "The crystal's structure or ground state is in some doubt; see the notes after the results.", "values": {"filled_shells": {"Sc 3d": {"electrons_per_atom": 1.9, "centre_eV": -1.95, "lower_mark_eV": -5.8, "upper_mark_eV": -0.3}, "In 5s": {"electrons_per_atom": 1.2, "centre_eV": -6.14, "lower_mark_eV": -8.1, "upper_mark_eV": -2.9}, "In 5p": {"electrons_per_atom": 2.4, "centre_eV": -2.8, "lower_mark_eV": -6.6, "upper_mark_eV": -0.9}, "Ga 4s": {"electrons_per_atom": 1.2, "centre_eV": -6.81, "lower_mark_eV": -8.6, "upper_mark_eV": -3.6}, "Ga 4p": {"electrons_per_atom": 2.4, "centre_eV": -2.76, "lower_mark_eV": -6.4, "upper_mark_eV": -1.0}}, "states_at_the_fermi_level_per_eV_per_atom": 0.39, "mean_states_per_eV_per_atom_in_ranges_from_the_fermi_level": {"−1.5 to 0 eV": 0.48, "−0.3 to 0 eV": 0.45, "0 to 0.3 eV": 0.42, "0 to 1.5 eV": 1.07}, "shares_at_the_fermi_level_percent": {"Sc 3d": 70, "Ga 4p": 13, "Ga 4s": 5, "In 5p": 4, "In 5s": 1, "the rest": 8}, "states_at_the_fermi_level_per_eV_per_atom_of_its_element": {"Sc 3d": 0.54, "In 5s": 0.033, "In 5p": 0.15, "Ga 4s": 0.047, "Ga 4p": 0.13}}, "structure": {"cell": {"a": 3.328, "c": 17.512}, "sites": [["Sc", "1a", 0, 0, 0], ["Sc", "2g", 0, 0, 0.1918], ["Sc", "2g", 0, 0, 0.386], ["In", "1d", 0.5, 0.5, 0.5], ["Ga", "2h", 0.5, 0.5, 0.0957], ["Ga", "2h", 0.5, 0.5, 0.2892]], "relaxed_in": "r²SCAN", "starting_structure": "a calculated one from the Alexandria database"}, "ground_state": {"method": "r²SCAN", "program": "our DFT code", "energy_above_hull_meV_per_atom": 53, "magnetic_order": "antiferromagnetic"}, "notes_on_the_results": {"notes": ["Within 1.5 eV of the Fermi level the density of states, per eV and atom and averaged over about 0.1 eV, is highest (1.39) at +0.80 eV. Within 1.5 eV of the Fermi level it is lowest (0.36) at +0.05 eV.", "The remaining notes are on the crystal's structure and ground state.", "Only some starts reach its moments, and DFT often gives such a metal moments that the real one lacks, so this one's may not be real."]}, "run_times": {"this_property": ["Our DFT code, r²SCAN single point with density of states (10 atoms, 363 k-points, 1,600-point k-mesh for the density of states, spin-polarised): 1.7 min on 16 vCPUs (AMD EPYC)."]}}